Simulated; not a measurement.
{"formula": "V2O5", "space_group": "Pbam", "property": "electric field gradients and quadrupole couplings", "method": {"name": "r²SCAN", "program": "dft", "known_error": "In our tests on 74 crystals, 83 quadrupole couplings of various elements lay typically 10% from the measured ones, and within 25% four times in five, though small ones can be far off."}, "notes": ["The gradients are for atoms at rest. Vzz is the tensor's principal value of largest size. A coupling is the size of eQVzz/h, for the isotope's tabulated quadrupole moment Q (Stone, IAEA, INDC(NDS)-0833, 2021). A site's number counts its element's sites in the structure's order.", "The remaining notes are on the crystal's structure and ground state.", "The gap in r²SCAN is typically 20 to 30% too narrow, by our tests."], "caution": "The crystal's structure or ground state is in some doubt; see the notes after the results.", "values": {"sites": {"V": {"Vzz_1e21_V_per_m2": 5.66, "asymmetry": 0.5, "Vzz_axis": "at 76° to its shortest bond (to O)", "isotope": "51V", "quadrupole_coupling_size_MHz": 7.12, "highest_NQR_line_MHz": 1.49}, "O1": {"Vzz_1e21_V_per_m2": 4.66, "asymmetry": 0.75, "isotope": "17O", "quadrupole_coupling_size_MHz": 2.88, "highest_NQR_line_MHz": 0.794}, "O2": {"Vzz_1e21_V_per_m2": 2.46, "asymmetry": 0.46, "isotope": "17O", "quadrupole_coupling_size_MHz": 1.52, "highest_NQR_line_MHz": 0.439}, "O3": {"Vzz_1e21_V_per_m2": 3.78, "asymmetry": 0.31, "isotope": "17O", "quadrupole_coupling_size_MHz": 2.34, "highest_NQR_line_MHz": 0.69}}}, "measured": ["Measured on V2O5 (Pmmn): field gradient asymmetry 0.04 (for V, by nuclear magnetic resonance, on a single crystal).", "Measured on V2O5 (Pmmn): quadrupole coupling 0.805 MHz (for V, for ⁵¹V, by nuclear magnetic resonance, on a single crystal)."], "structure": {"cell": {"a": 4.875, "b": 12.166, "c": 3.222}, "sites": [["V", "4g", 0.1268, 0.1363, 0], ["O", "2a", 0, 0, 0], ["O", "4g", -0.1519, 0.2079, 0], ["O", "4h", 0.2152, 0.6283, 0.5]], "relaxed_in": "r²SCAN", "starting_structure": "a calculated one from the Materials Project"}, "ground_state": {"method": "r²SCAN", "program": "dft", "energy_above_hull_meV_per_atom": 62, "magnetic_order": "none"}, "notes_on_the_results": {"notes": ["By Löwdin's projections, V's d orbitals hold 3.21 electrons, and dxy + dx²−y² − (dxz + dyz)/2 − dz² is +0.16, with z along the axis of Vzz. These counts move charge from anions to cations, so they compare only between sites with like neighbours, and to about 0.03 electron. A positive imbalance makes Vzz more positive, but uneven p orbitals, which aren't counted, often outweigh it.", "The remaining notes are on the crystal's structure and ground state.", "The crystal's relaxation moved far from the starting structure.", "The crystal lies 62 meV per atom above another structure of this formula, one from our own calculations in space group P4/n.", "Another structure of this formula, a measured one (COD 2020756) in space group Pmmn, lies 50 meV per atom below the crystal."]}, "run_times": {"this_property": ["r²SCAN single point with electric field gradients (14 atoms, 192 k-points): 15 s on 4 vCPUs (AMD EPYC).", "r²SCAN single point (14 atoms, 192 k-points): 19 s on 4 vCPUs (AMD EPYC).", "Together these used 2.3 vCPU-minutes."]}}